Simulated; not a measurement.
{"formula": "C18H15FO", "space_group": "Pc", "property": "band gap", "method": {"name": "HSE06, without phonons or spin–orbit coupling, but for the values that name the coupling", "program": "dft", "known_error": "In our tests on crystals of molecules or rare-gas atoms, HSE06's gap was 2 to 4.6 eV narrower than our G₀W₀'s and 3.8 narrower than one measured band gap, though 0.3 above one edge of absorption."}, "notes": ["Coordinates of k are in the reciprocal axes of the conventional cell."], "structure": {"cell": {"a": 5.565, "b": 8.823, "c": 13.222, "beta": 100.02}, "sites": [["C", "2a", 0, 0.0185, 0], ["C", "2a", 0.0263, 0.1988, 0.3909], ["C", "2a", 0.111, 0.0558, 0.428], ["C", "2a", 0.1378, 0.2747, 0.3164], ["C", "2a", 0.2298, 0.3404, 0.2524], ["C", "2a", 0.2621, 0.3071, 0.688], ["C", "2a", 0.2941, 0.44, -0.0027], ["C", "2a", 0.3306, 0.1609, 0.7201], ["C", "2a", 0.3409, 0.4136, 0.1734], ["C", "2a", 0.4289, 0.4263, 0.7063], ["C", "2a", 0.5436, 0.316, 0.1405], ["C", "2a", 0.5481, 0.3696, 0.0319], ["C", "2a", 0.5666, 0.1318, 0.771], ["C", "2a", 0.6668, 0.396, 0.7556], ["C", "2a", 0.7343, 0.2495, 0.7878], ["C", "2a", 0.7214, 0.1907, 0.5007], ["C", "2a", 0.8058, 0.0488, 0.5366], ["C", "2a", 0.8298, 0.2656, 0.4282], ["H", "2a", 0.0666, 0.1284, 0.029], ["H", "2a", 0.0788, 0.3293, 0.6477], ["H", "2a", 0.1884, 0.3857, 0.9298], ["H", "2a", 0.1998, 0.0692, 0.7047], ["H", "2a", 0.2643, 0.0049, 0.4001], ["H", "2a", 0.3064, 0.4389, 0.4816], ["H", "2a", 0.5849, 0.2741, 0.9846], ["H", "2a", 0.5706, 0.2425, 0.5301], ["H", "2a", 0.6202, 0.0177, 0.796], ["H", "2a", 0.6947, 0.4519, 0.0327], ["H", "2a", 0.7192, 0.32, 0.1916], ["H", "2a", 0.7201, 0.0085, 0.0932], ["H", "2a", 0.7643, 0.3761, 0.4003], ["H", "2a", 0.8033, 0.4848, 0.7686], ["H", "2a", 0.9197, 0.2271, 0.8255], ["O", "2a", 0.1621, 0.4178, 0.0805], ["F", "2a", 0.4642, 0.1652, 0.1385]], "relaxed_in": "r²SCAN+rVV10", "starting_structure": "a measured one from the Crystallography Open Database"}, "values": {"band_gap_eV": 4.55, "gap_type": "direct", "valence_top_at": "zone-boundary point k = (0.5, 0.5, 0)", "conduction_bottom_at": "zone-boundary point k = (0.5, 0.5, 0)", "least_direct_gap_eV": 4.55, "band_gap_with_spin_orbit_eV": 4.55}, "ground_state": {"method": "r²SCAN+rVV10", "program": "dft", "energy_above_hull_meV_per_atom": 247, "band_gap_eV": 3.8, "magnetic_order": "none"}, "notes_on_the_results": {"notes": ["The conduction bands are as low at Γ, to within 0.01 eV.", "Spin–orbit coupling doesn't change the gap in r²SCAN on this structure, and so is taken not to change HSE06's.", "The remaining notes are on the crystal's structure and ground state.", "Its volume ends 5% smaller than in the measured structure from which it began. The calculation leaves out thermal and zero-point expansion."]}, "run_times": {"this_property": ["HSE06 single point with band energies (70 atoms, 18 k-points, bands at 6 k-points): 56 s on 32 vCPUs (Intel Xeon).", "r²SCAN single point, 2 runs (70 atoms): 5 s (16 k-points) and 32 s (72 k-points) on 16 vCPUs.", "r²SCAN single point with band energies, 3 runs (70 atoms, 16 k-points): from 14 s (bands at 19 k-points) to 24 s (bands at 67 k-points) on 16 vCPUs (AMD EPYC), summing to 57 s.", "r²SCAN+SOC single point with band energies (70 atoms, 16 k-points, with a search for the band edges over many further k-points): 90 s on 16 vCPUs (AMD EPYC).", "Together these used 79 vCPU-minutes.", "Of these, the runs added for a study of the band edges with spin–orbit coupling (methods run: r²SCAN, r²SCAN+SOC) used 49 vCPU-minutes.", "A calculation may also rest on runs that weren't added for it."]}}